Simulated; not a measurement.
{"formula": "TlNbOBr4", "space_group": "C2", "property": "one free layer's structure and bands, and the energy to peel it off the crystal", "method": {"name": "r²SCAN+rVV10, with HSE06 for the gap that is marked so", "program": "dft", "known_error": "In our tests its exfoliation energies lay within the wide scatter of measurements for three crystals and 35% under the one measurement for a fourth, the gaps of 11 monolayers were on average a fifth narrower than tunnelling spectra give on a substrate (which itself narrows them), and the ionisation energies of three dichalcogenides were within 0.15 eV of the usual values on a substrate, so that with the narrow gaps their affinities came out 0.4 to 0.6 eV too large, while wide-gap BN's ionisation energy was 1.5 eV too small. Those tests were all without HSE06."}, "notes": ["X lies along the layer's a, and Y along its b.", "The layer's other figures leave out spin–orbit coupling.", "The shortest contact between the crystal's layers is Br–Br.", "The layer was relaxed with about 14 Å of vacuum between its images, keeping its symmetry, and wasn't tested for distortions or unstable vibrations. Its cell is converged to about 0.3% by its stress, with any steps made between relaxations in fixed cells.", "The space group and the ground state are the bulk crystal's, as are the sizes of the errors in the later notes, though their warnings about the method hold for the layer too.", "The remaining notes are on the crystal's structure and ground state.", "The gap of a halide in r²SCAN+rVV10 is typically 25 to 35% too narrow, by our tests."], "caution": "Some of these results are doubtful; see the notes after them.", "structure": {"free_layer": {"layer_group_in_its_standard_setting": "pm2m", "cell": {"a": 3.969, "b": 7.632, "gamma": 90.0}, "columns": ["element", "x", "y", "height_Å"], "atoms": [["Tl", 0.2439, 0.0, 0.0], ["Nb", 0.6908, 0.5, 0.0], ["O", 0.2458, 0.5, 0.0], ["Br", 0.7548, 0.2651, -1.806], ["Br", 0.7548, 0.7349, -1.806], ["Br", 0.7548, 0.2651, 1.806], ["Br", 0.7548, 0.7349, 1.806]], "relaxed_in": "r²SCAN+rVV10"}, "bulk_crystal": {"cell": {"a": 13.062, "b": 3.97, "c": 7.656, "beta": 107.62}, "sites": [["Tl", "2a", 0, 0, 0], ["Nb", "2b", 0, 0.5547, 0.5], ["O", "2b", 0, 0.9997, 0.5], ["Br", "4c", 0.1421, 0.4896, 0.3358], ["Br", "4c", 0.1467, 0.4902, 0.8084]], "relaxed_in": "r²SCAN+rVV10", "starting_structure": "a calculated one from the Materials Project"}}, "values": {"exfoliation_energy_meV_per_Å2": 15.3, "exfoliation_energy_meV_per_atom": 66, "layer_band_gap_eV": 1.46, "layer_gap_is_direct": false, "layer_least_direct_gap_eV": 1.8, "layer_valence_top_at": "Y", "layer_conduction_bottom_at": "X", "layer_band_gap_hse06_eV": 1.96, "layer_band_gap_with_spin_orbit_eV": 1.4, "layer_ionisation_energy_eV": 6.92, "layer_electron_affinity_eV": 5.46, "layer_magnetic_order": "none", "layer_thickness_between_outermost_nuclei_Å": 3.61, "layer_strain_when_freed_percent": {"least": -0.3, "greatest": 0.0}, "layer_spacing_in_the_crystal_Å": 6.22, "shortest_contact_between_layers_Å": 3.73}, "ground_state": {"method": "r²SCAN+rVV10", "program": "dft", "energy_above_hull_meV_per_atom": 0, "magnetic_order": "none"}, "notes_on_the_results": {"notes": ["Where the edges lie is less sure than the gap, since other valleys may come close.", "In HSE06, by the DFT code, at the same positions and without spin–orbit coupling, the layer's gap is 1.96 eV, indirect by 0.39 eV. The crystal's gap in HSE06 is 1.78 eV.", "In the DFT code's r²SCAN+rVV10, the layer's gap is 1.40 eV with spin–orbit coupling and 1.46 eV without."]}, "run_times": {"this_property": ["r²SCAN+rVV10 single point, 8 runs (7 atoms): from 8 s to 16 s (both of those: 90 k-points) on 4 vCPUs (AMD EPYC), summing to 89 s.", "r²SCAN+rVV10 relaxation in a fixed cell, 4 runs (7 atoms, 18 k-points, cell with vacuum): from 14 s (7 steps) to 18 s (6 steps) on 4 vCPUs (AMD EPYC), summing to 67 s.", "r²SCAN+rVV10 single point with band energies, 4 runs (7 atoms, bands at 46 k-points, cell with vacuum): from 10 s (18 k-points) to 12 s (16 k-points) on 16 vCPUs (AMD EPYC), summing to 44 s.", "HSE06 single point with band energies (7 atoms, 30 k-points, bands at 5 k-points): 25 s on 32 vCPUs (AMD EPYC).", "HSE06 single point with band energies (7 atoms, 80 k-points, bands at 2 k-points): 23 s on 16 vCPUs (AMD EPYC).", "r²SCAN+rVV10+SOC single point with band energies (7 atoms, 12 k-points, bands at 13 k-points, cell with vacuum): 11 s on 16 vCPUs (AMD EPYC).", "Together these used 45 vCPU-minutes."]}}